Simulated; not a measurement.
{"material": "amorphous Ti₀.₇Hf₀.₃O₂ on InGaAs₂", "family": "amorphous insulators on silicon, germanium and other cubic channels", "design": {"channel": "InGaAs2", "host": "Ti", "guest": "Hf", "share": 0.3, "nitrogen": 0}, "what": "one periodic stack of amorphous Ti₀.₇Hf₀.₃O₂ and InGaAs₂(001), with two interfaces", "formula": "Ga24Hf14In24Ti33As40O106", "method": "A stack is periodic, with two abrupt interfaces on InGaAs₂(001), and has no native oxide, interlayer, hydrogen or fixed charge. Both of the channel's faces end in Ga and In. The insulator has just enough extra anions to take the electrons of the faces' cut bonds. The channel is an unstrained, ordered cell of eight atoms, and not a random alloy. The insulator was melted and quenched between the faces by the learned potential PET-MAD, with every mass set to 25 u, under restraints that keep the channel whole, its back bonds free of anions, the anions apart and the film unpolarised. Then r²SCAN relaxed it for up to about eight steps at one k-point, with the channel's inner planes held, and lined up the two sides by the potentials at their atoms. The insulator's edges are medians over 6 cells of the glass alone, which PET-MAD quenched and r²SCAN relaxed. They are from PBE0 with 1/ε∞ of exact exchange, in one snapshot of PET-MAD's zero-point and 300 K vibrations. The channel's edges are HSE06's at r²SCAN's lattice, with the valence edge raised as spin–orbit coupling raises r²SCAN's. The code is our DFT code, but for the channel's lattice and spin–orbit shift and the glass's ε∞, which are VASP's.", "check_against_measurements": {"summary": "This method failed its check, against internal photoemission from one group on 12 channels and photoemission from seven groups on silicon. Between channels, a change in the insulator's conduction edge over the channel's valence edge was 0.68 eV off (root mean square), where 0.5 was allowed and predicting no change gives 0.70. A change of insulator was 0.69 eV off for electrons, against 0.64, and 0.87 for holes, against 0.92. Without silica, both were about twice as far off as predicting no change. Against internal photoemission, the conduction edges of insulators other than silica lay 0.5 eV too low on silicon, on average, and 0.5 eV too high on germanium. Barriers for holes were 0.7 eV too high on average, and Al₂O₃'s and HfO₂'s on silicon 0.9 to 2.3 eV too high. Nine of the alloy channels weren't compared, SiGe among them. The channel's gap, which the barrier for electrons subtracts, is unchecked, as are the density, the permittivity and the bonds.", "properties": {}}, "caveats": ["The potential feels no long-range field, and it sets where the ions near the interface end up, and so the interface's dipole. Melting eight pairs again in r²SCAN moved their mean barriers by up to 0.7 eV, and the standard errors leave that out.", "A stack has a gap if r²SCAN gives it over 0.3 eV at its one k-point. The others are averaged in, and the mean is unsound if they are the majority.", "By our own rule, a cell is partly crystallised if its cations' strongest Bragg peak is over half a perfect crystal's. Glassy ones have 0.15 to 0.4 of it, and some lie between.", "The hybrid's gaps of these glasses can miss those of real films by about 2 eV either way. Silica's is 9.9 eV against a measured 8.9 (Afanas'ev and Stesmans, 2000)."], "this_stack": {"electron_barrier_ev": 1.511, "hole_barrier_ev": 2.884, "r2scan_gap_at_one_k_point_ev": 1.168}, "mean_of_all_stacks": {"electron_barrier_ev": 1.657, "hole_barrier_ev": 2.739, "percent_with_a_gap": 100.0}, "partly_crystallised": false, "strongest_bragg_peak_of_the_cations": 0.208, "mean_atom_of_the_channel_faces": {"bonds_to_insulator_anions": 2.188, "bonds_to_insulator_cations": 0.125, "bonds_along_the_face": 0.0, "share_with_under_four_bonds": 0.062}, "largest_force_left_ev_angstrom": 0.433, "quench_ps": 13.8, "structure_from_learned_potential": {"lattice_angstrom": [[11.782, 0.0, 0.0], [0.0, 11.782, 0.0], [0.0, 0.0, 31.443]], "sites_fractional": [["Ga", 0.0094, 0.0264, 0.4584], ["In", 0.283, 0.2651, 0.4648], ["Ga", 0.9708, 0.4493, 0.4586], ["In", 0.1601, 0.7303, 0.5026], ["Ga", 0.5362, 0.0373, 0.4702], ["In", 0.7344, 0.2625, 0.4813], ["Ga", 0.4875, 0.4984, 0.4561], ["In", 0.7122, 0.7089, 0.4721], ["As", 0.1267, 0.369, 0.419], ["As", 0.399, 0.1252, 0.418], ["As", 0.1205, 0.8649, 0.4294], ["As", 0.3635, 0.6426, 0.427], ["As", 0.6197, 0.3706, 0.4185], ["As", 0.8661, 0.1363, 0.4204], ["As", 0.6114, 0.8662, 0.4239], ["As", 0.8827, 0.6191, 0.4262], ["Ga", 0.997, 0.2452, 0.3744], ["In", 0.2522, 0.9955, 0.3771], ["Ga", 0.0028, 0.751, 0.3771], ["In", 0.2574, 0.5104, 0.375], ["Ga", 0.5035, 0.252, 0.372], ["In", 0.7454, 0.9927, 0.3759], ["Ga", 0.4918, 0.7447, 0.3771], ["In", 0.7514, 0.5002, 0.3739], ["As", 0.1151, 0.125, 0.3279], ["As", 0.385, 0.375, 0.3279], ["As", 0.1151, 0.625, 0.3279], ["As", 0.385, 0.875, 0.3279], ["As", 0.6151, 0.125, 0.3279], ["As", 0.885, 0.375, 0.3279], ["As", 0.6151, 0.625, 0.3279], ["As", 0.885, 0.875, 0.3279], ["Ga", 0.0, 0.0, 0.281], ["In", 0.25, 0.25, 0.281], ["Ga", 0.0, 0.5, 0.281], ["In", 0.25, 0.75, 0.281], ["Ga", 0.5, 0.0, 0.281], ["In", 0.75, 0.25, 0.281], ["Ga", 0.5, 0.5, 0.281], ["In", 0.75, 0.75, 0.281], ["As", 0.1151, 0.375, 0.2342], ["As", 0.385, 0.125, 0.2342], ["As", 0.1151, 0.875, 0.2342], ["As", 0.385, 0.625, 0.2342], ["As", 0.6151, 0.375, 0.2342], ["As", 0.885, 0.125, 0.2342], ["As", 0.6151, 0.875, 0.2342], ["As", 0.885, 0.625, 0.2342], ["Ga", 0.0, 0.25, 0.1874], ["In", 0.25, 0.0, 0.1874], ["Ga", 0.0, 0.75, 0.1874], ["In", 0.25, 0.5, 0.1874], ["Ga", 0.5, 0.25, 0.1874], ["In", 0.75, 0.0, 0.1874], ["Ga", 0.5, 0.75, 0.1874], ["In", 0.75, 0.5, 0.1874], ["As", 0.1151, 0.125, 0.1405], ["As", 0.385, 0.375, 0.1405], ["As", 0.1151, 0.625, 0.1405], ["As", 0.385, 0.875, 0.1405], ["As", 0.6151, 0.125, 0.1405], ["As", 0.885, 0.375, 0.1405], ["As", 0.6151, 0.625, 0.1405], ["As", 0.885, 0.875, 0.1405], ["Ga", 0.0068, 0.9981, 0.0945], ["In", 0.2486, 0.2543, 0.0907], ["Ga", 0.0005, 0.4978, 0.0929], ["In", 0.2485, 0.7491, 0.0933], ["Ga", 0.4993, 0.0034, 0.097], ["In", 0.7521, 0.2538, 0.0899], ["Ga", 0.4996, 0.4976, 0.0928], ["In", 0.7568, 0.7448, 0.0974], ["As", 0.1198, 0.3888, 0.042], ["As", 0.3967, 0.1266, 0.047], ["As", 0.1283, 0.8832, 0.0448], ["As", 0.3833, 0.6249, 0.0448], ["As", 0.6218, 0.3981, 0.0414], ["As", 0.8964, 0.1195, 0.0485], ["As", 0.6309, 0.8865, 0.0576], ["As", 0.8792, 0.6233, 0.047], ["Ga", 0.0104, 0.2432, 0.0022], ["In", 0.3045, 0.972, 0.9983], ["Ga", 0.9843, 0.7667, 0.0085], ["In", 0.2587, 0.5071, 0.9887], ["Ga", 0.5471, 0.2279, 0.0053], ["In", 0.7625, 0.9933, 0.0032], ["Ga", 0.5111, 0.7684, 0.015], ["In", 0.7069, 0.5784, 0.993], ["O", 0.4049, 0.7949, 0.9061], ["O", 0.6115, 0.9582, 0.819], ["O", 0.3791, 0.9666, 0.8381], ["Ti", 0.306, 0.7645, 0.7043], ["Ti", 0.8302, 0.1453, 0.6109], ["O", 0.4143, 0.3827, 0.4877], ["Hf", 0.6466, 0.1371, 0.9203], ["Hf", 0.5983, 0.3684, 0.858], ["O", 0.0386, 0.5524, 0.6986], ["Hf", 0.9852, 0.8968, 0.6536], ["O", 0.8234, 0.7497, 0.8199], ["Ti", 0.0711, 0.96, 0.5634], ["O", 0.0461, 0.4372, 0.7748], ["O", 0.5399, 0.8611, 0.5592], ["Hf", 0.3454, 0.3623, 0.8052], ["Ti", 0.3891, 0.8905, 0.5422], ["O", 0.7011, 0.0412, 0.4861], ["O", 0.647, 0.5907, 0.8], ["Ti", 0.6684, 0.0222, 0.7676], ["O", 0.2488, 0.0882, 0.6998], ["O", 0.9855, 0.7147, 0.5237], ["O", 0.4148, 0.3911, 0.8662], ["O", 0.0394, 0.7235, 0.9552], ["Hf", 0.5638, 0.8597, 0.9274], ["O", 0.8314, 0.608, 0.7454], ["O", 0.2442, 0.5959, 0.6058], ["O", 0.0924, 0.5688, 0.8495], ["O", 0.0159, 0.4936, 0.9247], ["Ti", 0.9977, 0.2236, 0.5257], ["Ti", 0.9603, 0.6753, 0.8258], ["Ti", 0.5837, 0.645, 0.8492], ["O", 0.1134, 0.1523, 0.9731], ["O", 0.6068, 0.3208, 0.6927], ["O", 0.8056, 0.9663, 0.7868], ["Hf", 0.2894, 0.0221, 0.636], ["Ti", 0.3294, 0.6744, 0.8857], ["O", 0.5466, 0.1797, 0.5025], ["O", 0.9042, 0.3456, 0.4945], ["O", 0.7496, 0.1511, 0.7401], ["O", 0.0397, 0.1524, 0.8802], ["O", 0.3443, 0.7342, 0.5402], ["O", 0.2535, 0.6082, 0.6986], ["Ti", 0.8645, 0.7336, 0.5543], ["O", 0.6443, 0.5922, 0.6855], ["Ti", 0.7037, 0.4491, 0.6841], ["Hf", 0.986, 0.3684, 0.6593], ["O", 0.4774, 0.5166, 0.5553], ["O", 0.605, 0.7161, 0.9706], ["O", 0.2607, 0.3132, 0.7462], ["O", 0.3203, 0.216, 0.5292], ["O", 0.6587, 0.5314, 0.6045], ["O", 0.7827, 0.1286, 0.8792], ["O", 0.9676, 0.2519, 0.7068], ["O", 0.5095, 0.3647, 0.7895], ["Ti", 0.1422, 0.6101, 0.6535], ["O", 0.4912, 0.259, 0.5895], ["O", 0.2425, 0.1883, 0.627], ["O", 0.6419, 0.3673, 0.5294], ["O", 0.497, 0.2146, 0.9494], ["Ti", 0.0803, 0.6193, 0.9113], ["Ti", 0.9531, 0.6733, 0.7247], ["O", 0.0917, 0.122, 0.5616], ["Hf", 0.6368, 0.2868, 0.7584], ["Ti", 0.4948, 0.0677, 0.8379], ["Hf", 0.5347, 0.21, 0.646], ["O", 0.0516, 0.5031, 0.616], ["O", 0.2811, 0.5068, 0.7838], ["O", 0.9571, 0.9787, 0.514], ["Ti", 0.2619, 0.2535, 0.69], ["O", 0.9572, 0.8587, 0.5901], ["Hf", 0.8571, 0.4018, 0.9226], ["O", 0.2233, 0.7664, 0.8656], ["O", 0.1287, 0.966, 0.6228], ["O", 0.2383, 0.5973, 0.9281], ["O", 0.8504, 0.1623, 0.5435], ["O", 0.9852, 0.7331, 0.8804], ["Ti", 0.7717, 0.5135, 0.7864], ["Ti", 0.906, 0.1898, 0.8555], ["O", 0.5684, 0.1416, 0.7855], ["O", 0.0216, 0.9919, 0.7134], ["O", 0.0253, 0.7126, 0.7744], ["O", 0.6095, 0.5266, 0.8816], ["O", 0.9338, 0.1768, 0.7993], ["O", 0.0255, 0.9611, 0.9319], ["Ti", 0.6356, 0.5162, 0.5443], ["O", 0.171, 0.3288, 0.835], ["Ti", 0.4829, 0.2907, 0.5323], ["Hf", 0.3757, 0.2805, 0.913], ["O", 0.8899, 0.5321, 0.8252], ["O", 0.1797, 0.8874, 0.5368], ["Ti", 0.7568, 0.8783, 0.8369], ["O", 0.7028, 0.1944, 0.6332], ["Ti", 0.1297, 0.0773, 0.9247], ["O", 0.9393, 0.2591, 0.6158], ["O", 0.3491, 0.0004, 0.5792], ["O", 0.5315, 0.0119, 0.8948], ["Ti", 0.2196, 0.2415, 0.5717], ["Ti", 0.3838, 0.6219, 0.5784], ["Hf", 0.1781, 0.4701, 0.7372], ["O", 0.6777, 0.1561, 0.9855], ["O", 0.7338, 0.0127, 0.5808], ["O", 0.9046, 0.7842, 0.6897], ["O", 0.4531, 0.8833, 0.9805], ["O", 0.2297, 0.8555, 0.741], ["O", 0.5385, 0.2059, 0.8696], ["O", 0.7926, 0.5425, 0.9408], ["O", 0.6025, 0.8441, 0.644], ["O", 0.684, 0.9694, 0.9448], ["O", 0.3508, 0.1859, 0.8203], ["Ti", 0.0454, 0.4292, 0.8313], ["Ti", 0.2837, 0.9094, 0.879], ["O", 0.7484, 0.7413, 0.6039], ["O", 0.7482, 0.4146, 0.7386], ["Ti", 0.5048, 0.901, 0.6827], ["O", 0.4515, 0.7784, 0.7173], ["O", 0.0943, 0.335, 0.5468], ["O", 0.0701, 0.1654, 0.4806], ["O", 0.1703, 0.5624, 0.5228], ["O", 0.9294, 0.3455, 0.8643], ["O", 0.139, 0.0845, 0.7798], ["O", 0.4762, 0.6707, 0.6194], ["Hf", 0.1899, 0.1529, 0.8362], ["O", 0.3255, 0.375, 0.9578], ["O", 0.1609, 0.3751, 0.678], ["O", 0.598, 0.9573, 0.7229], ["O", 0.7709, 0.6153, 0.5339], ["O", 0.2566, 0.9724, 0.9351], ["Ti", 0.8005, 0.0071, 0.5258], ["O", 0.7189, 0.3581, 0.8121], ["O", 0.1666, 0.993, 0.8617], ["O", 0.8368, 0.4449, 0.6599], ["O", 0.419, 0.9535, 0.4936], ["O", 0.6348, 0.783, 0.8735], ["O", 0.7008, 0.3221, 0.9072], ["O", 0.5959, 0.5791, 0.4891], ["O", 0.4311, 0.6361, 0.8448], ["O", 0.8684, 0.8479, 0.9789], ["Ti", 0.1538, 0.4811, 0.5702], ["Hf", 0.9188, 0.1253, 0.7405], ["Ti", 0.9374, 0.8451, 0.9241], ["O", 0.4685, 0.052, 0.6566], ["O", 0.2699, 0.3854, 0.5835], ["Ti", 0.6662, 0.8726, 0.5886], ["O", 0.3391, 0.8705, 0.662], ["O", 0.7678, 0.8442, 0.5305], ["O", 0.4005, 0.282, 0.6774], ["O", 0.1135, 0.7541, 0.6593], ["Ti", 0.6281, 0.6584, 0.6346], ["O", 0.8866, 0.036, 0.6458], ["Ti", 0.166, 0.997, 0.7362], ["O", 0.2527, 0.1742, 0.8994], ["O", 0.9051, 0.3035, 0.9673], ["O", 0.8394, 0.9038, 0.8829]]}, "structure_after_r2scan": {"lattice_angstrom": [[11.782, 0.0, 0.0], [0.0, 11.782, 0.0], [0.0, 0.0, 31.443]], "sites_fractional": [["Ga", 0.0008, 0.02, 0.4571], ["In", 0.2789, 0.2686, 0.4632], ["Ga", 0.9835, 0.4613, 0.4682], ["In", 0.1485, 0.7207, 0.5008], ["Ga", 0.5264, 0.0321, 0.4683], ["In", 0.7372, 0.2687, 0.4805], ["Ga", 0.4896, 0.5002, 0.4585], ["In", 0.7051, 0.7143, 0.4697], ["As", 0.1195, 0.3715, 0.4202], ["As", 0.3941, 0.1266, 0.4173], ["As", 0.1154, 0.8615, 0.4289], ["As", 0.3637, 0.6424, 0.4282], ["As", 0.6186, 0.3722, 0.4191], ["As", 0.8603, 0.1343, 0.4198], ["As", 0.6025, 0.8639, 0.4215], ["As", 0.8828, 0.6196, 0.4296], ["Ga", 0.9946, 0.245, 0.3749], ["In", 0.2493, 0.9929, 0.3774], ["Ga", 0.9989, 0.7485, 0.377], ["In", 0.256, 0.5088, 0.3762], ["Ga", 0.503, 0.2517, 0.3721], ["In", 0.7412, 0.9896, 0.3755], ["Ga", 0.488, 0.7403, 0.3757], ["In", 0.7543, 0.5021, 0.3752], ["As", 0.1151, 0.125, 0.3279], ["As", 0.385, 0.375, 0.3279], ["As", 0.1151, 0.625, 0.3279], ["As", 0.385, 0.875, 0.3279], ["As", 0.6151, 0.125, 0.3279], ["As", 0.885, 0.375, 0.3279], ["As", 0.6151, 0.625, 0.3279], ["As", 0.885, 0.875, 0.3279], ["Ga", 0.0, 0.0, 0.281], ["In", 0.25, 0.25, 0.281], ["Ga", 0.0, 0.5, 0.281], ["In", 0.25, 0.75, 0.281], ["Ga", 0.5, 0.0, 0.281], ["In", 0.75, 0.25, 0.281], ["Ga", 0.5, 0.5, 0.281], ["In", 0.75, 0.75, 0.281], ["As", 0.1151, 0.375, 0.2342], ["As", 0.385, 0.125, 0.2342], ["As", 0.1151, 0.875, 0.2342], ["As", 0.385, 0.625, 0.2342], ["As", 0.6151, 0.375, 0.2342], ["As", 0.885, 0.125, 0.2342], ["As", 0.6151, 0.875, 0.2342], ["As", 0.885, 0.625, 0.2342], ["Ga", 0.0, 0.25, 0.1874], ["In", 0.25, 0.0, 0.1874], ["Ga", 0.0, 0.75, 0.1874], ["In", 0.25, 0.5, 0.1874], ["Ga", 0.5, 0.25, 0.1874], ["In", 0.75, 0.0, 0.1874], ["Ga", 0.5, 0.75, 0.1874], ["In", 0.75, 0.5, 0.1874], ["As", 0.1151, 0.125, 0.1405], ["As", 0.385, 0.375, 0.1405], ["As", 0.1151, 0.625, 0.1405], ["As", 0.385, 0.875, 0.1405], ["As", 0.6151, 0.125, 0.1405], ["As", 0.885, 0.375, 0.1405], ["As", 0.6151, 0.625, 0.1405], ["As", 0.885, 0.875, 0.1405], ["Ga", 0.0038, 0.0005, 0.0937], ["In", 0.2463, 0.2562, 0.0902], ["Ga", 0.9987, 0.4992, 0.0924], ["In", 0.2457, 0.7517, 0.0925], ["Ga", 0.4964, 0.0052, 0.0963], ["In", 0.7478, 0.2569, 0.0901], ["Ga", 0.4965, 0.4995, 0.0922], ["In", 0.7544, 0.7472, 0.0967], ["As", 0.1143, 0.3883, 0.0406], ["As", 0.3902, 0.1255, 0.0456], ["As", 0.1227, 0.8842, 0.0429], ["As", 0.377, 0.6238, 0.0432], ["As", 0.6157, 0.3963, 0.0404], ["As", 0.8872, 0.12, 0.0482], ["As", 0.6254, 0.8869, 0.0563], ["As", 0.8744, 0.6223, 0.0458], ["Ga", 0.9962, 0.2463, 0.0017], ["In", 0.2948, 0.9728, 0.9955], ["Ga", 0.9759, 0.7684, 0.0072], ["In", 0.2496, 0.5071, 0.9861], ["Ga", 0.5368, 0.2273, 0.0028], ["In", 0.7524, 0.9954, 0.0011], ["Ga", 0.5022, 0.7703, 0.0143], ["In", 0.6971, 0.5804, 0.9939], ["O", 0.3911, 0.7995, 0.9045], ["O", 0.608, 0.9561, 0.8151], ["O", 0.3724, 0.9655, 0.8338], ["Ti", 0.2953, 0.7652, 0.7051], ["Ti", 0.8113, 0.1414, 0.6064], ["O", 0.4125, 0.3823, 0.488], ["Hf", 0.6304, 0.136, 0.9178], ["Hf", 0.5823, 0.3653, 0.8539], ["O", 0.0229, 0.5508, 0.6946], ["Hf", 0.9653, 0.8954, 0.6511], ["O", 0.8155, 0.7626, 0.8157], ["Ti", 0.0576, 0.953, 0.5612], ["O", 0.0276, 0.4424, 0.7709], ["O", 0.5177, 0.8404, 0.5571], ["Hf", 0.3276, 0.3622, 0.8024], ["Ti", 0.3681, 0.8837, 0.5398], ["O", 0.6905, 0.0252, 0.4842], ["O", 0.6295, 0.6082, 0.7949], ["Ti", 0.6639, 0.0315, 0.7649], ["O", 0.2289, 0.0861, 0.6983], ["O", 0.975, 0.7124, 0.524], ["O", 0.3993, 0.3883, 0.8628], ["O", 0.0279, 0.7226, 0.9536], ["Hf", 0.5546, 0.8549, 0.9262], ["O", 0.8182, 0.6117, 0.7421], ["O", 0.2229, 0.5911, 0.5991], ["O", 0.0731, 0.568, 0.847], ["O", 0.9972, 0.4949, 0.9247], ["Ti", 0.987, 0.2138, 0.5246], ["Ti", 0.9457, 0.6756, 0.8226], ["Ti", 0.569, 0.649, 0.8461], ["O", 0.0943, 0.1553, 0.9702], ["O", 0.5922, 0.319, 0.6875], ["O", 0.8069, 0.9856, 0.7862], ["Hf", 0.2719, 0.0164, 0.6347], ["Ti", 0.3138, 0.6809, 0.8837], ["O", 0.5409, 0.1718, 0.5017], ["O", 0.9038, 0.3469, 0.496], ["O", 0.7444, 0.1616, 0.7402], ["O", 0.0135, 0.1489, 0.8787], ["O", 0.3228, 0.7244, 0.5369], ["O", 0.2361, 0.6139, 0.6944], ["Ti", 0.8555, 0.7235, 0.5555], ["O", 0.6288, 0.6022, 0.6866], ["Ti", 0.6784, 0.4539, 0.6744], ["Hf", 0.9686, 0.3634, 0.6574], ["O", 0.4739, 0.5245, 0.5554], ["O", 0.5955, 0.7176, 0.9694], ["O", 0.2386, 0.3135, 0.7435], ["O", 0.3123, 0.2122, 0.5264], ["O", 0.636, 0.5159, 0.6136], ["O", 0.7565, 0.1236, 0.8718], ["O", 0.9591, 0.2477, 0.7054], ["O", 0.4914, 0.3599, 0.7859], ["Ti", 0.1243, 0.6063, 0.649], ["O", 0.473, 0.2569, 0.588], ["O", 0.2302, 0.1834, 0.6246], ["O", 0.6361, 0.3639, 0.5306], ["O", 0.4806, 0.2079, 0.9474], ["Ti", 0.0632, 0.6181, 0.9093], ["Ti", 0.9402, 0.6734, 0.7213], ["O", 0.0815, 0.1118, 0.56], ["Hf", 0.6236, 0.2927, 0.7539], ["Ti", 0.4911, 0.0596, 0.8355], ["Hf", 0.5163, 0.2077, 0.6441], ["O", 0.0342, 0.495, 0.6126], ["O", 0.2667, 0.5076, 0.7793], ["O", 0.9464, 0.9686, 0.5116], ["Ti", 0.243, 0.2528, 0.688], ["O", 0.936, 0.8547, 0.5879], ["Hf", 0.839, 0.4045, 0.9229], ["O", 0.2098, 0.775, 0.863], ["O", 0.113, 0.9585, 0.621], ["O", 0.2237, 0.5996, 0.9249], ["O", 0.8381, 0.1517, 0.5407], ["O", 0.9673, 0.7289, 0.8787], ["Ti", 0.7482, 0.5213, 0.7818], ["Ti", 0.8827, 0.1976, 0.8547], ["O", 0.5589, 0.1415, 0.783], ["O", 0.004, 0.9923, 0.709], ["O", 0.0142, 0.7093, 0.7711], ["O", 0.5983, 0.524, 0.8749], ["O", 0.9253, 0.2058, 0.7999], ["O", 0.0261, 0.9541, 0.9282], ["Ti", 0.6353, 0.5117, 0.5473], ["O", 0.1476, 0.3368, 0.8319], ["Ti", 0.479, 0.2837, 0.5304], ["Hf", 0.3613, 0.278, 0.9098], ["O", 0.8684, 0.5375, 0.8216], ["O", 0.1695, 0.8818, 0.5351], ["Ti", 0.7543, 0.8901, 0.8347], ["O", 0.6808, 0.1851, 0.6283], ["Ti", 0.116, 0.0833, 0.9217], ["O", 0.9175, 0.2565, 0.6137], ["O", 0.3386, 0.9914, 0.5791], ["O", 0.5221, 0.007, 0.8916], ["Ti", 0.2132, 0.2387, 0.5694], ["Ti", 0.3701, 0.6191, 0.5773], ["Hf", 0.1614, 0.4713, 0.734], ["O", 0.6678, 0.1578, 0.9822], ["O", 0.7142, 0.9995, 0.5765], ["O", 0.8858, 0.7884, 0.6891], ["O", 0.4418, 0.8825, 0.9792], ["O", 0.2061, 0.8546, 0.7383], ["O", 0.5171, 0.2028, 0.8669], ["O", 0.7701, 0.5442, 0.9389], ["O", 0.5786, 0.8437, 0.6425], ["O", 0.6712, 0.9695, 0.9427], ["O", 0.3163, 0.1883, 0.8142], ["Ti", 0.0209, 0.4317, 0.8277], ["Ti", 0.2736, 0.9171, 0.876], ["O", 0.7206, 0.7337, 0.6026], ["O", 0.7106, 0.4321, 0.734], ["Ti", 0.492, 0.9067, 0.6836], ["O", 0.4388, 0.7898, 0.7202], ["O", 0.0828, 0.3246, 0.5473], ["O", 0.0602, 0.1591, 0.4798], ["O", 0.1249, 0.5432, 0.5148], ["O", 0.9088, 0.3518, 0.8649], ["O", 0.0948, 0.0877, 0.7753], ["O", 0.4479, 0.6667, 0.6227], ["Hf", 0.1589, 0.1624, 0.8316], ["O", 0.3189, 0.3785, 0.9537], ["O", 0.1459, 0.375, 0.674], ["O", 0.5976, 0.9643, 0.7193], ["O", 0.7753, 0.5897, 0.5437], ["O", 0.2517, 0.986, 0.9311], ["Ti", 0.7876, 0.9912, 0.5235], ["O", 0.7025, 0.3626, 0.8078], ["O", 0.1597, 0.0022, 0.8569], ["O", 0.8219, 0.442, 0.6611], ["O", 0.4082, 0.9497, 0.493], ["O", 0.6242, 0.7819, 0.8722], ["O", 0.6851, 0.3184, 0.9037], ["O", 0.6029, 0.5782, 0.492], ["O", 0.4156, 0.638, 0.8435], ["O", 0.8622, 0.8529, 0.9778], ["Ti", 0.1348, 0.4737, 0.5668], ["Hf", 0.916, 0.1282, 0.7444], ["Ti", 0.93, 0.8439, 0.9228], ["O", 0.4488, 0.0512, 0.6573], ["O", 0.2586, 0.3847, 0.579], ["Ti", 0.6419, 0.8636, 0.5869], ["O", 0.3222, 0.8663, 0.662], ["O", 0.7547, 0.8238, 0.5261], ["O", 0.3826, 0.2802, 0.6764], ["O", 0.0818, 0.7457, 0.651], ["Ti", 0.6022, 0.6585, 0.636], ["O", 0.8683, 0.032, 0.6398], ["Ti", 0.1433, 0.9963, 0.7337], ["O", 0.2262, 0.1885, 0.8952], ["O", 0.8879, 0.3076, 0.9679], ["O", 0.8329, 0.9063, 0.8821]]}, "definitions": "The barrier for holes is the channel's valence edge less the insulator's, and that for electrons is the insulator's conduction edge less the channel's. By our own rule, the glass's valence edge passes over one filled level for every 20 anions, which in oxides usually puts it 0.2 to 0.7 eV under the highest, and with nitrogen can put it further. Its conduction edge passes over up to as many empty levels that are spread over fewer than ten atoms.", "run_times": ["r²SCAN and HSE06 on the channel's crystal in our DFT code (8 atoms): 279 s on 16 vCPUs (AMD EPYC).", "melt, quench and vibrations of the glass with PET-MAD, 6 runs (102 atoms): 1,561 to 2,541 s each on 4 vCPUs (AMD EPYC).", "r²SCAN relaxation of the glass in our DFT code, 6 runs (102 atoms): 176 to 588 s each on 16 vCPUs (AMD EPYC).", "levels of the glass in our DFT code, once with HSE06 and twice with dielectric-dependent PBE0, 6 runs (102 atoms): 340 to 670 s each on 16 vCPUs (AMD EPYC).", "melt and quench of the insulator on the channel with PET-MAD, 10 runs (241 atoms): 1,043 to 1,632 s each on 16 vCPUs (AMD EPYC).", "r²SCAN relaxation of the stack in our DFT code, 10 runs (241 atoms): 284 to 987 s each on 16 vCPUs (AMD EPYC, Intel Xeon)."]}